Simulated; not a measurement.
{"formula": "CrSe2", "space_group": "P6_3/mmc", "property": "magnetic ordering temperature, exchange couplings and magnons", "method": {"name": "r²SCAN linear response, with a classical Monte Carlo", "program": "The DFT code and UppASD 6.0.2", "known_error": "On insulators it came within a fifth of the measured ordering temperature for 10 of 16 in our first test, but within a quarter for only 3 of 11 in a second, where it gave 0.5 to 5 times the measured one."}, "notes": ["These values belong to the calculated collinear order, which may well not be the real one, and another order would have others.", "The spins are turned slightly, with all the electrons free to relax, and the energy is mapped on E = −Σ J e·e over pairs of unit vectors, so a positive J favours parallel spins.", "The response is on a k-mesh of 64 points, with 252 empty bands and a smearing of 0.05 eV.", "The model leaves out anisotropy, which can hold a collinear order against a small gain.", "The Curie–Weiss temperature is much rougher than an ordering temperature, and can have the wrong sign where couplings compete.", "A coupling's neighbours are the number of such pairs that an atom of its first site has, on average.", "With the same couplings, quantum spins S would have mean-field and Curie–Weiss temperatures (S + 1)/S times as large as these classical ones.", "For Cr, Mn, Fe and Ni, r²SCAN's couplings are about 1.1 to 1.7 times too strong (judging by Alaei et al., arXiv:2504.15764). Classical spins order too low, which partly hides that in the temperature.", "The remaining notes are on the crystal's structure and ground state.", "Without a U, the gap in r²SCAN+rVV10 of a compound with moments on an open d shell can be several times too narrow.", "r²SCAN+rVV10 can choose the wrong magnetic order, or give one to a crystal that really has none."], "caution": "Some of these results are doubtful; see the notes after them.", "values": {"neel_temperature_K": null, "mean_field_temperature_K": null, "curie_weiss_temperature_K": -936, "model_keeps_the_order": false, "magnon_bandwidth_meV": null, "mean_spins_with_what_they_induce_μB": {"Cr": 1.65}, "chief_couplings": [{"pair": "Cr–Cr", "distance_Å": 3.3, "neighbours": 2, "spins": "opposed", "J_meV": -70.6}, {"pair": "Cr–Cr", "distance_Å": 3.3, "neighbours": 4, "spins": "half opposed", "J_meV": -17.2}, {"pair": "Cr–Cr", "distance_Å": 5.72, "neighbours": 2, "spins": "opposed", "J_meV": -16.7}, {"pair": "Cr–Cr", "distance_Å": 5.72, "neighbours": 4, "spins": "parallel", "J_meV": 0.4}, {"pair": "Cr–Cr", "distance_Å": 6.6, "neighbours": 2, "spins": "opposed", "J_meV": 13.4}, {"pair": "Cr–Cr", "distance_Å": 6.6, "neighbours": 2, "spins": "parallel", "J_meV": -4.1}, {"pair": "Cr–Cr", "distance_Å": 6.6, "neighbours": 2, "spins": "opposed", "J_meV": 0.5}, {"pair": "Cr–Cr", "distance_Å": 7.48, "neighbours": 6, "spins": "67% opposed", "J_meV": -0.7}, {"pair": "Cr–Cr", "distance_Å": 8.73, "neighbours": 12, "spins": "33% opposed", "J_meV": {"from": -3.3, "to": 1.5}}]}, "structure": {"cell": {"a": 3.3, "c": 12.868}, "sites": [["Cr", "2c", "1/3", "2/3", 0.25], ["Se", "4f", "1/3", "2/3", 0.628]], "relaxed_in": "r²SCAN+rVV10", "starting_structure": "a guess, made by putting other elements into another crystal's structure, and relaxing or resizing it with learned potentials"}, "ground_state": {"method": "r²SCAN+rVV10", "program": "dft", "energy_above_hull_meV_per_atom": 150, "magnetic_order": "antiferromagnetic", "kind_of_order_is_decided_in_this_method": false}, "notes_on_the_results": {"notes": ["In this calculation it is an insulator, with a gap of 0.44 eV. That is judged on a k-mesh, between whose points so narrow a gap may close.", "All of one atom's couplings add up to: Cr +173 meV. In such a sum each counts as positive where it favours this order. The model fades them out between 7 and 14 Å, and each sum is of the faded ones, though the chief couplings are given whole. Pairs that the crystal's symmetry relates have different couplings in this order, which no Heisenberg model on a rigid lattice would give. One cause may be that the order strains the cell, so that the pairs' lengths differ from those listed by up to 0.06 Å. The couplings are therefore averaged, and then add up to: Cr +51.6 meV. In the model, parallel spins lie 147 meV per spin above this order, with the structure held.", "Cooled in UppASD, the model ends in another collinear order, 29 meV per spin below this order. That gain is 53.3% of the cooled state's energy. In that state the Cr–Cr pairs at 3.30 Å that are opposed in this order have a mean cosine of 0.00, and the Cr–Cr pairs at 3.30 Å that are parallel in this order have a mean cosine of −1.00. That is for the averaged couplings. With those that were calculated, a small turn lowers this order's energy.", "In a classical Monte Carlo (UppASD) the cooled state orders at 202 K, against 428 K in mean field. Since that state isn't the collinear order that was calculated, neither of its temperatures is given as a value. Couplings from small turns may not hold so far from the calculated order, so they suggest only that turning some spins would lower it. In one direction its order has next to no stiffness, since its layers or chains are hardly coupled or since couplings cancel, and a lone layer or chain of such spins never quite orders. So the Monte Carlo's figure is only an estimate: the temperature at which the order spreads across the finite sample that was simulated, or across one of its layers. Whether and where the real crystal orders would depend on its anisotropy and on quantum fluctuations, which are left out.", "The remaining notes are on the crystal's structure and ground state.", "Another structure of this formula, one from the Materials Project in space group P-3m1, lies 107 meV per atom below the crystal.", "The magnetic order is undecided, since the states that were compared may fill their orbitals differently.", "In its magnetic order, a distortion strains the crystal by up to 0.8% and shifts atoms by up to 0.05 Å, which is averaged out in the structure that is given."]}, "run_times": {"this_property": ["r²SCAN single point (24 atoms, 36 k-points, spin-polarised, light settings): 10 s on 16 vCPUs (AMD EPYC).", "r²SCAN single point with exchange couplings (24 atoms, 64 k-points, spin-polarised): 24 min on 16 vCPUs (AMD EPYC).", "UppASD, classical Heisenberg Monte Carlo temperature scan with the model's ground state (8 spins and 680 couplings per cell, supercells of some thousands of spins): 57 s on 16 vCPUs (AMD EPYC).", "Together these used 6.7 vCPU-hours."]}}